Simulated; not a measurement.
{"series": "A free film of a compound in the phase tetragonal (P4₂/nmc) with (001) faces, 2 layers of cations thick, at its crystal's own lattice, bare", "what_changes": "the compound", "about": "These values are gathered from the members' own records, and the series may have further members that aren't given here. A pair of members is compared in the methods that have both. The methods disagree on it if two put it in opposite orders, each by more than any stated margin, and it's otherwise too close to tell if one is within that margin. Signs are counted likewise. A percentage is null where the mean size is within the margin. Agreement between methods doesn't show that they're right.", "quantities": [{"quantity": "the mean surface energy of its two faces, in J/m²", "methods_and_checks": ["Single points, in VASP unless another code is named, on r²SCAN+rVV10 structures that the learned potential PET-MAD searched, at 0 K with static nuclei. One-shot HSE06 is HSE06's energy and levels on r²SCAN+rVV10's orbitals, without self-consistency. r²SCAN+rVV10's bare surface energies, as means over Wulff shapes, against 17 measured on oxides, nearly all by calorimetry on powders: 28% off on average (our mark is 25%), and 7 are too large in size; the changes between them are 79% off (mark 50%), and 37 of 49 go the right way. This missed our marks. The measurements disagree too: monoclinic ZrO2 has 3.45 J/m² by its heat of solution (Radha et al., 2009), and 1.93 by that of adsorbing water (Drazin and Castro, 2015). r²SCAN+rVV10's shifts of the outer atoms, against 18 from diffraction on TiO2, Al2O3, MgO and ZnO: 64% off on average (our mark is 40%), and 12 are too large in size; 16 of 18 have the right sign. This missed our marks. A search with twice the effort, from another seed, found a lower form, by over 0.02 J/m², in 0 of 40 bare films that keep their phase. The largest gain was 0.00 J/m², or 0% of their mean surface energy. The records give the forms so found, but a film with no such start may have missed as much."], "members": [{"member": "HfO2", "note": "It keeps its phase only while its symmetry is held.", "r²SCAN+rVV10": 1.633, "r²SCAN": 1.376, "PBEsol": 1.327, "LDA": 1.609, "one-shot HSE06": 1.222, "HSE06": 1.218}, {"member": "ZrO2", "r²SCAN+rVV10": 1.526, "r²SCAN": 1.29, "PBEsol": 1.248, "LDA": 1.534, "one-shot HSE06": 1.161, "HSE06": 1.164}, {"member": "Hf0.5Zr0.5O2", "note": "It keeps its phase only while its symmetry is held.", "r²SCAN+rVV10": 1.565, "r²SCAN": 1.318, "PBEsol": 1.279, "LDA": 1.568, "one-shot HSE06": 1.179, "HSE06": 1.181}], "agreement": {"margin": 0.02, "all methods": {"on_each_member's_sign": {"agree": 3, "disagree": 0}, "on_each_pair's_order": {"agree": 2, "disagree": 0, "too_close_to_tell": 1}}, "r²SCAN against r²SCAN+rVV10": {"on_each_member's_sign": {"agree": 3, "disagree": 0}, "on_each_pair's_order": {"agree": 3, "disagree": 0}, "mean_difference": -0.247, "mean_absolute_difference_as_percent_of_the_mean_size": 15.7, "mean_absolute_difference_in_changes_between_members_as_percent_of_their_mean_size": 19.6}, "PBEsol against r²SCAN+rVV10": {"on_each_member's_sign": {"agree": 3, "disagree": 0}, "on_each_pair's_order": {"agree": 3, "disagree": 0}, "mean_difference": -0.29, "mean_absolute_difference_as_percent_of_the_mean_size": 18.4, "mean_absolute_difference_in_changes_between_members_as_percent_of_their_mean_size": 26.2}, "LDA against r²SCAN+rVV10": {"on_each_member's_sign": {"agree": 3, "disagree": 0}, "on_each_pair's_order": {"agree": 3, "disagree": 0}, "mean_difference": -0.00433, "mean_absolute_difference_as_percent_of_the_mean_size": 0.7, "mean_absolute_difference_in_changes_between_members_as_percent_of_their_mean_size": 29.9}, "one-shot HSE06 against r²SCAN+rVV10": {"on_each_member's_sign": {"agree": 3, "disagree": 0}, "on_each_pair's_order": {"agree": 2, "disagree": 0, "too_close_to_tell": 1}, "mean_difference": -0.387, "mean_absolute_difference_as_percent_of_the_mean_size": 24.6, "mean_absolute_difference_in_changes_between_members_as_percent_of_their_mean_size": 43.0}, "HSE06 against r²SCAN+rVV10": {"on_each_member's_sign": {"agree": 3, "disagree": 0}, "on_each_pair's_order": {"agree": 2, "disagree": 0, "too_close_to_tell": 1}, "mean_difference": -0.387, "mean_absolute_difference_as_percent_of_the_mean_size": 24.6, "mean_absolute_difference_in_changes_between_members_as_percent_of_their_mean_size": 49.5}}}, {"quantity": "the film's energy over the compound's usual crystal, in meV per cation", "methods_and_checks": ["Single points, in VASP unless another code is named, on r²SCAN+rVV10 structures that the learned potential PET-MAD searched, at 0 K with static nuclei. One-shot HSE06 is HSE06's energy and levels on r²SCAN+rVV10's orbitals, without self-consistency. r²SCAN+rVV10's bare surface energies, as means over Wulff shapes, against 17 measured on oxides, nearly all by calorimetry on powders: 28% off on average (our mark is 25%), and 7 are too large in size; the changes between them are 79% off (mark 50%), and 37 of 49 go the right way. This missed our marks. The measurements disagree too: monoclinic ZrO2 has 3.45 J/m² by its heat of solution (Radha et al., 2009), and 1.93 by that of adsorbing water (Drazin and Castro, 2015). r²SCAN+rVV10's shifts of the outer atoms, against 18 from diffraction on TiO2, Al2O3, MgO and ZnO: 64% off on average (our mark is 40%), and 12 are too large in size; 16 of 18 have the right sign. This missed our marks. A search with twice the effort, from another seed, found a lower form, by over 0.02 J/m², in 0 of 40 bare films that keep their phase. The largest gain was 0.00 J/m², or 0% of their mean surface energy. The records give the forms so found, but a film with no such start may have missed as much."], "members": [{"member": "HfO2", "note": "It keeps its phase only while its symmetry is held.", "r²SCAN+rVV10": 1423.4, "r²SCAN": 1239.3, "PBEsol": 1187.9, "LDA": 1391.2, "one-shot HSE06": 1124.6, "HSE06": 1121.4}, {"member": "ZrO2", "r²SCAN+rVV10": 1291.8, "r²SCAN": 1120.1, "PBEsol": 1085.0, "LDA": 1291.7, "one-shot HSE06": 1033.0, "HSE06": 1034.3}, {"member": "Hf0.5Zr0.5O2", "note": "It keeps its phase only while its symmetry is held.", "r²SCAN+rVV10": 1346.8, "r²SCAN": 1168.2, "PBEsol": 1130.2, "LDA": 1338.5, "one-shot HSE06": 1069.0, "HSE06": 1069.0}], "agreement": {"margin": 3.0, "all methods": {"on_each_member's_sign": {"agree": 3, "disagree": 0}, "on_each_pair's_order": {"agree": 3, "disagree": 0}}, "r²SCAN against r²SCAN+rVV10": {"on_each_member's_sign": {"agree": 3, "disagree": 0}, "on_each_pair's_order": {"agree": 3, "disagree": 0}, "mean_difference": -178.0, "mean_absolute_difference_as_percent_of_the_mean_size": 13.2, "mean_absolute_difference_in_changes_between_members_as_percent_of_their_mean_size": 9.4}, "PBEsol against r²SCAN+rVV10": {"on_each_member's_sign": {"agree": 3, "disagree": 0}, "on_each_pair's_order": {"agree": 3, "disagree": 0}, "mean_difference": -220.0, "mean_absolute_difference_as_percent_of_the_mean_size": 16.2, "mean_absolute_difference_in_changes_between_members_as_percent_of_their_mean_size": 21.8}, "LDA against r²SCAN+rVV10": {"on_each_member's_sign": {"agree": 3, "disagree": 0}, "on_each_pair's_order": {"agree": 3, "disagree": 0}, "mean_difference": -13.5, "mean_absolute_difference_as_percent_of_the_mean_size": 1.0, "mean_absolute_difference_in_changes_between_members_as_percent_of_their_mean_size": 24.4}, "one-shot HSE06 against r²SCAN+rVV10": {"on_each_member's_sign": {"agree": 3, "disagree": 0}, "on_each_pair's_order": {"agree": 3, "disagree": 0}, "mean_difference": -278.0, "mean_absolute_difference_as_percent_of_the_mean_size": 20.6, "mean_absolute_difference_in_changes_between_members_as_percent_of_their_mean_size": 30.4}, "HSE06 against r²SCAN+rVV10": {"on_each_member's_sign": {"agree": 3, "disagree": 0}, "on_each_pair's_order": {"agree": 3, "disagree": 0}, "mean_difference": -279.0, "mean_absolute_difference_as_percent_of_the_mean_size": 20.6, "mean_absolute_difference_in_changes_between_members_as_percent_of_their_mean_size": 33.8}}}, {"quantity": "the film's gap, in eV", "methods_and_checks": ["Single points, in VASP unless another code is named, on r²SCAN+rVV10 structures that the learned potential PET-MAD searched, at 0 K with static nuclei. One-shot HSE06 is HSE06's energy and levels on r²SCAN+rVV10's orbitals, without self-consistency. The crystals' ionisation energies in HSE06, one-shot or self-consistent, against 9 from photoemission on oxides and GaN: 7% off on average (our mark is 10%), and 3 are too large in size; the changes between them are 71% off (mark 50%), and 24 of 27 go the right way. This missed our marks. A search with twice the effort, from another seed, found a lower form, by over 0.02 J/m², in 0 of 40 bare films that keep their phase. The largest gain was 0.00 J/m², or 0% of their mean surface energy. The records give the forms so found, but a film with no such start may have missed as much. One-shot gaps are wider than self-consistent ones by 10% in TiO2, 32% in CeO2, and within 5% of them in our other compounds that had both."], "members": [{"member": "HfO2", "note": "It keeps its phase only while its symmetry is held.", "r²SCAN+rVV10": 4.5, "one-shot HSE06": 5.76, "HSE06": 5.64}, {"member": "ZrO2", "r²SCAN+rVV10": 4.18, "one-shot HSE06": 5.38, "HSE06": 5.27}, {"member": "Hf0.5Zr0.5O2", "note": "It keeps its phase only while its symmetry is held.", "r²SCAN+rVV10": 4.32, "one-shot HSE06": 5.55, "HSE06": 5.44}], "agreement": {"margin": 0.05, "all methods": {"on_each_member's_sign": {"agree": 3, "disagree": 0}, "on_each_pair's_order": {"agree": 3, "disagree": 0}}, "one-shot HSE06 against r²SCAN+rVV10": {"on_each_member's_sign": {"agree": 3, "disagree": 0}, "on_each_pair's_order": {"agree": 3, "disagree": 0}, "mean_difference": 1.23, "mean_absolute_difference_as_percent_of_the_mean_size": 28.4, "mean_absolute_difference_in_changes_between_members_as_percent_of_their_mean_size": 18.7}, "HSE06 against r²SCAN+rVV10": {"on_each_member's_sign": {"agree": 3, "disagree": 0}, "on_each_pair's_order": {"agree": 3, "disagree": 0}, "mean_difference": 1.12, "mean_absolute_difference_as_percent_of_the_mean_size": 25.8, "mean_absolute_difference_in_changes_between_members_as_percent_of_their_mean_size": 15.6}}}, {"quantity": "the crystal's ionisation energy through the film's faces, as their mean, in eV", "methods_and_checks": ["Single points, in VASP unless another code is named, on r²SCAN+rVV10 structures that the learned potential PET-MAD searched, at 0 K with static nuclei. One-shot HSE06 is HSE06's energy and levels on r²SCAN+rVV10's orbitals, without self-consistency. The crystals' ionisation energies in HSE06, one-shot or self-consistent, against 9 from photoemission on oxides and GaN: 7% off on average (our mark is 10%), and 3 are too large in size; the changes between them are 71% off (mark 50%), and 24 of 27 go the right way. This missed our marks. A search with twice the effort, from another seed, found a lower form, by over 0.02 J/m², in 0 of 40 bare films that keep their phase. The largest gain was 0.00 J/m², or 0% of their mean surface energy. The records give the forms so found, but a film with no such start may have missed as much. One-shot gaps are wider than self-consistent ones by 10% in TiO2, 32% in CeO2, and within 5% of them in our other compounds that had both."], "members": [{"member": "HfO2", "note": "It keeps its phase only while its symmetry is held.", "r²SCAN+rVV10": 7.64, "one-shot HSE06": 8.35, "HSE06": 8.37}, {"member": "ZrO2", "r²SCAN+rVV10": 7.46, "one-shot HSE06": 8.2, "HSE06": 8.18}, {"member": "Hf0.5Zr0.5O2", "note": "It keeps its phase only while its symmetry is held.", "r²SCAN+rVV10": 7.48, "one-shot HSE06": 8.21, "HSE06": 8.2}], "agreement": {"margin": 0.05, "all methods": {"on_each_member's_sign": {"agree": 3, "disagree": 0}, "on_each_pair's_order": {"agree": 2, "disagree": 0, "too_close_to_tell": 1}}, "one-shot HSE06 against r²SCAN+rVV10": {"on_each_member's_sign": {"agree": 3, "disagree": 0}, "on_each_pair's_order": {"agree": 2, "disagree": 0, "too_close_to_tell": 1}, "mean_difference": 0.727, "mean_absolute_difference_as_percent_of_the_mean_size": 9.7, "mean_absolute_difference_in_changes_between_members_as_percent_of_their_mean_size": 16.7}, "HSE06 against r²SCAN+rVV10": {"on_each_member's_sign": {"agree": 3, "disagree": 0}, "on_each_pair's_order": {"agree": 2, "disagree": 0, "too_close_to_tell": 1}, "mean_difference": 0.723, "mean_absolute_difference_as_percent_of_the_mean_size": 9.6, "mean_absolute_difference_in_changes_between_members_as_percent_of_their_mean_size": 5.6}}}, {"quantity": "the mean surface stress, in N/m", "methods_and_checks": ["Single points, in VASP unless another code is named, on r²SCAN+rVV10 structures that the learned potential PET-MAD searched, at 0 K with static nuclei. One-shot HSE06 is HSE06's energy and levels on r²SCAN+rVV10's orbitals, without self-consistency. It hasn't been checked against measurements. A search with twice the effort, from another seed, found a lower form, by over 0.02 J/m², in 0 of 40 bare films that keep their phase. The largest gain was 0.00 J/m², or 0% of their mean surface energy. The records give the forms so found, but a film with no such start may have missed as much."], "members": [{"member": "HfO2", "note": "It keeps its phase only while its symmetry is held.", "r²SCAN+rVV10": 1.86}, {"member": "ZrO2", "r²SCAN+rVV10": 1.55}, {"member": "Hf0.5Zr0.5O2", "note": "It keeps its phase only while its symmetry is held.", "r²SCAN+rVV10": 1.71}]}]}